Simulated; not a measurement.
{"formula": "ZnBe2Se3", "space_group": "Cc", "property": "point defect", "of": {"defect": "Be on Zn's site"}, "method": {"name": "HSE06 supercell at one k-point, with the atoms held where r²SCAN left them after a search in PBEsol, and corrected for its size", "program": "VASP 6.6.1, with our DFT code for the band gap and the permittivities, and pydefect 0.10.1 for the correction", "known_error": "This sort of defect wasn't checked systematically, but donors' levels deeper than 0.1 eV were 0.3 eV from measured ones on average, and anion vacancies' 0.5 eV."}, "notes": ["Charges from +2 to −2 were calculated, in a supercell of 48 atoms whose images lie 9.9 Å apart. There, at one mean-value k-point, away from Γ, VASP relaxed 17 defect structures with PBEsol, and then, with r²SCAN, the best at each charge that the defect held. A relaxation stops, often at its first step in the second functional, once it is predicted to gain under 4 meV more in the first or 8 meV in the second, and that gain is counted. One that runs out of steps may have up to 50 meV left. The size correction (after Kumagai and Oba) uses a static permittivity of 8.2 to 8.3 by axis.", "An electron that might trap itself beside it wasn't sought. Only the nearest neighbours are listed, so longer bonds may be left out.", "The remaining notes are on the crystal's structure and ground state.", "The gap in r²SCAN is typically 20 to 30% too narrow, by our tests."], "caution": "Some of these results are doubtful; see the notes after them.", "structure": {"cell": {"a": 6.517, "b": 11.322, "c": 6.505, "beta": 109.1}, "sites": [["Zn", "4a", 0, 0.0863, 0], ["Be", "4a", -0.0002, 0.4167, 0.0014], ["Be", "4a", 0.002, 0.2543, 0.502], ["Se", "4a", 0.1047, 0.4183, 0.3682], ["Se", "4a", 0.1349, 0.2621, 0.8701], ["Se", "4a", 0.1394, 0.0951, 0.3934]], "relaxed_in": "r²SCAN", "starting_structure": "a calculated one from the Alexandria database"}, "values": {"host_band_gap_eV": 3.53, "stable_charges": [0], "transition_levels": []}, "ground_state": {"method": "r²SCAN", "program": "our DFT code", "energy_above_hull_meV_per_atom": 14, "magnetic_order": "none"}, "notes_on_the_results": {"notes": ["VASP then ran HSE06 on two of the defect's structures and on the perfect cell, with the atoms held. Those are the states that were stable in r²SCAN or might become so, and the hybrid hasn't tested any other charge. The valence-band top is the perfect cell's highest level, moved by r²SCAN's step from its k-point to the true top, and the gap of 3.5 eV is HSE06's by our DFT code.", "The defect is neutral at every Fermi level, with no level found in the gap. No positive state was found to be stable in the gap. No negative state was found to be stable in the gap (though the crossing (0/−2) lies only 0.21 eV inside the conduction band).", "Counting from the valence-band top, the study from r²SCAN's energies, in the same gap, has no level in the gap.", "At a charge of 0, it has 4 Se at 2.25 to 2.28 Å, where Zn had 4 Se at 2.43 Å.", "HSE06 often makes so wide a gap too narrow, by a few tenths of an eV or, in the widest, by over 2 eV, so levels may lie further from one edge or both than is given, and one just inside the true gap may be missed."]}, "run_times": {"this_property": ["Our DFT code, r²SCAN single point (12 atoms, 36 k-points): 9 s on 4 vCPUs (Intel Xeon 6975P-C).", "Our DFT code, HSE06 single point with band energies (12 atoms, 3×3×3 k-mesh, bands at 3 k-points): 64 s on 16 vCPUs (Intel Xeon Platinum 8488C).", "Our DFT code, r²SCAN single point with band energies (12 atoms, 100 k-points, bands at 4 k-points): 15 s on 4 vCPUs (AMD EPYC 9R14).", "Our DFT code, r²SCAN DFPT Γ-point phonons, permittivity and Born charges with their ground state (12 atoms, 36 k-points, further k-points of its own for the field's response): 31 s on 16 vCPUs (AMD EPYC).", "pydefect, finite-size charge corrections, 15 runs: 2 s each on 4 vCPUs, summing to 30 s.", "Its runs, timed or not, include those on the perfect crystal, and the semilocal search for the defect's structures."]}}